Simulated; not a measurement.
{"step": "SiI2N(C(CH3)(NCH(CH3)2))(CH(CH3)2)* → iPr-amd* + SiI2*", "abbreviations": {"iPr-amd": "N,N'-diisopropylacetamidinate, C8H17N2"}, "face": "δ-Ni₂Si(100)", "about": "Part of a network of reactions for the thermal atomic layer deposition of Ni2Si on itself. The slab was cut from the crystal at rev-vdW-DF2's lattice (a = 5.016, b = 3.715, c = 7.040 Å), and is 6.9 Å thick, with its lowest 44% of atoms held and Ni outermost. In rev-vdW-DF2 it had the lowest surface energy, by only 1 to 3%, of 57 endings of 9 low-index faces that aren't polar, each in its smallest cell, at chemical potentials midway between those of the film's equilibria with its two neighbouring solids. In rev-vdW-DF2's tests of this slab with Cl, CO and an adatom, a finer k-mesh than the energies' moved an energy of adsorption by up to 0.007 eV (0.5%), a wider cell (where the site was the same) by 0.009 eV (0.7%), and more held layers by 0.07 eV (5.0%), where the percentages are of those energies' mean size. The film is taken to be this form of the crystal, though it may grow in another, or be amorphous.", "method": "Plane-wave PAW DFT in our DFT code. rev-vdW-DF2 made the structures and vibrations, from starts that learned potentials proposed, and r²SCAN+rVV10, optB88-vdW and RPBE are single points on those structures. optB88-vdW is close kin to rev-vdW-DF2, so their agreement shows little, and RPBE has no dispersion, so it binds large fragments too weakly. A star marks what is adsorbed. Each fragment is alone in its cell on a clean face, where a film that grows is crowded and rough. Energies are electronic, with no zero-point energy unless they say so. The slab is Ni72Si36, with its lowest 48 atoms held, in a cell of 1.57 nm² by 25 Å, with a dipole correction. Its k-mesh is 2×2 shifted for structures and 2×2 shifted for energies, which are extrapolated from a Gaussian smearing of 0.2 eV. Each energy had a search for lower electronic states. rev-vdW-DF2's also tested for a magnet, and the other methods have spin only where it found one. Wavenumbers are with the slab held still, so by the reduced mass the stretch of a bond to one of its atoms is too low, by up to about half where that atom is much the lighter. Reactants and products are each at their lowest found, and apart, from runs that aren't among those timed here. Atoms count as bonded within 1.22 times the sum of their covalent radii plus 0.1 Å, and hollows of different stacking aren't told apart.", "search": "The learned potential PET-MAD began 18 scans and 40 guesses with the bonds half made, and refined the lowest, which it also tried at 24 other places. Another learned potential climbed from 32 copies of the lowest tops. DFT tried 1 of the lowest paths, and a lower one may exist. Moves between sites and conformers are taken to be faster than the step. One calculator jumped between all these structures, which is the likely cause of any warning on its trajectory's energy.", "known_errors": ["Against 15 barriers of small molecules on Ru, Rh, Ir and NiAl, derived from measurements (three are those of functionals that match molecular beams, one of them RPBE), the mean absolute error was 0.41 eV (46% of the mean size) in rev-vdW-DF2, 0.50 (55%) in r²SCAN+rVV10, 0.35 (39%) in optB88-vdW and 0.16 (18%) in RPBE. On average rev-vdW-DF2 put the 7 from the gas 0.56 eV (77%) too low, the 5 splittings on the surface 0.29 eV (31%) too low and the 3 recombinations 0.28 eV (22%) too high. In rev-vdW-DF2, 29 differences between them of over 0.2 eV (0.87 on average) were 58% off, and 86% had the right sign. So rev-vdW-DF2 missed our pass mark (0.2 eV and 25%, with differences under 50% off and 85% right in sign). RPBE met it. Trends between faces are barely tested. No measured case had a halogen, a precursor or a large ligand, or was on Mo or a silicide.", "A random 162 steps were searched again on PET-MAD alone, about three times as hard and from another seed. In rev-vdW-DF2 its top was over 0.1 eV lower (about 14% of a typical barrier) in 24, and that much higher in 11. Only 10 of the lower ones were converged saddles that lead to the products, and those were at most 0.5 eV lower.", "As a test of the program alone, VASP made r²SCAN+rVV10 single points on the same structures for 1099 steps of smaller fragments without spin. Its barriers differed from our DFT code's by a mean 0.004 eV (0.6% of their mean size), and by at most 0.03."], "outcome": "The top is a saddle that was converged on DFT's forces, with a negative curvature along its mode. DFT relaxations from its two sides gave the structures before and after it. Those could stop at 0.05 eV/Å, so either may be a shelf and no true minimum.", "top_above_the_reactants_eV": {"rev-vdW-DF2": 0.37, "r²SCAN+rVV10": 0.38, "optB88-vdW": 0.46, "RPBE": 0.43, "range": "0.09 eV, 22% of their mean size (0.09 eV without RPBE)"}, "reaction_energy_eV": {"rev-vdW-DF2": -0.85, "r²SCAN+rVV10": -0.82, "optB88-vdW": -0.73, "RPBE": -0.74, "range": "0.12 eV, 15% of their mean size (0.12 eV without RPBE)", "signs": "agree"}, "rates": {"about": "By transition-state theory, at kT/h over the highest in free energy of the top and the two sides, with no tunnelling, diffusion or count of equivalent paths. Where two fragments meet, a constant is per site, and is to be multiplied by both coverages. The adsorbate's atoms vibrate harmonically on a rigid slab, with imaginary modes and those under 50 cm⁻¹ raised to that, which understates the entropy of what is loosely bound.", "°C": [200, 300, 400], "forward": {"rev-vdW-DF2_zero_point_change_to_the_top_eV": -0.01, "rev-vdW-DF2_prefactor_over_the_top_at_300_°C_per_s": "2.3e+12", "log10_rate_constant_per_s": {"rev-vdW-DF2": [8.6, 9.2, 9.7], "r²SCAN+rVV10": [8.4, 9.1, 9.6], "optB88-vdW": [7.5, 8.4, 9.0], "RPBE": [7.9, 8.7, 9.2], "range": [1.1, 0.8, 0.7], "range_without_RPBE": [1.1, 0.8, 0.7]}}, "backward": {"rev-vdW-DF2_zero_point_change_to_the_top_eV": -0.01, "rev-vdW-DF2_prefactor_over_the_top_at_300_°C_per_s": "1.8e+12", "log10_rate_constant_per_s": {"rev-vdW-DF2": [-0.6, 1.7, 3.3], "r²SCAN+rVV10": [-0.5, 1.8, 3.3], "optB88-vdW": [-0.4, 1.8, 3.4], "RPBE": [-0.2, 2.0, 3.5], "range": [0.4, 0.3, 0.2], "range_without_RPBE": [0.2, 0.1, 0.1]}}}, "in_rev-vdW-DF2": {"apart": {"SiI2N(C(CH3)(NCH(CH3)2))(CH(CH3)2)*": "N to 1 Ni; Si to 1 Ni and 1 Si; I to 1 Ni (×2)", "iPr-amd*": "N to 1 Ni; N to 1 Ni and 1 Si", "SiI2*": "I to 2 Ni (×2); Si to 2 Ni and 1 Si"}, "along_the_path": {"before": {"eV_against_the_top_on_the_structures_mesh": -0.18, "parting_N17–Si28_Å": 1.92, "bonded": "N to 1 Ni (×2); Si to 2 Ni; I to 2 Ni"}, "top": {"eV_against_the_top_on_the_structures_mesh": 0.0, "parting_N17–Si28_Å": 2.44, "bonded": "N to 1 Ni (×2); Si to 2 Ni; I to 2 Ni"}, "after": {"eV_against_the_top_on_the_structures_mesh": -0.13, "parting_N17–Si28_Å": 3.04, "bonded": "N to 1 Ni (×2); Si to 2 Ni and 1 Si; I to 2 Ni"}}, "at_the_top": {"bonds_to_the_slab_Å": {"N6–Ni(s)": [1.96], "N17–Ni(s)": [2.0], "Si28–Ni(s)": [2.21, 2.27], "I29–Ni(s)": [2.59, 2.62]}, "own_bonds_Å": {"C1–C5": 1.53, "C5–N6": 1.32, "N6–C7": 1.5, "C7–C9": 1.53, "C7–C13": 1.53, "C5–N17": 1.4, "N17–C18": 1.51, "C18–C20": 1.52, "C18–C24": 1.53, "Si28–I29": 2.87, "Si28–I30": 2.53}, "bader_charge_e": -0.21, "bader_charges_e": {"C1": 0.02, "C5": 0.94, "N6": -1.06, "C7": 0.32, "C9": 0.01, "C13": 0.01, "N17": -1.04, "C18": 0.32, "C20": 0.01, "C24": 0.01, "Si28": 0.87, "I29": -0.23, "I30": -0.41}, "work_function_eV": {"clean": 4.96, "with_it": 4.14}, "d_band_centre_of_the_bonded_atoms_when_clean_eV": -1.46, "largest_move_of_a_slab_atom_Å": 0.45, "wavenumbers_cm-1": "91i 29 36 49 53 64 69 77 83 98 108 110 146 156 159 186 198 204 210 213 224 227 270 281 308 358 375 384 422 458 490 501 513 582 626 793 801 860 889 892 900 925 933 963 997 1003 1072 1089 1112 1113 1147 1160 1222 1285 1291 1318 1327 1345 1348 1353 1358 1364 1378 1406 1411 1416 1419 1427 1430 1435 1438 1453 1472 2763 2913 2923 2942 2946 2954 2971 2983 2984 3002 3005 3008 3010 3023 3028 3031 3068", "structure_Å": "C1 0.00 0.00 4.18; H2 -0.09 -0.94 4.75; H3 -0.79 0.68 4.51; H4 0.95 0.47 4.45; C5 -0.08 -0.22 2.67; N6 0.95 -0.73 2.03; C7 2.15 -1.07 2.86; H8 1.82 -1.16 3.90; C9 2.73 -2.45 2.54; H10 3.34 -2.43 1.61; H11 1.95 -3.20 2.41; H12 3.39 -2.76 3.36; C13 3.20 0.04 2.81; H14 3.59 0.17 1.78; H15 4.05 -0.20 3.46; H16 2.78 1.01 3.12; N17 -1.30 0.12 2.09; C18 -2.44 -0.47 2.88; H19 -2.25 -0.29 3.95; C20 -3.80 0.14 2.60; H21 -4.56 -0.38 3.21; H22 -3.83 1.21 2.87; H23 -4.10 0.05 1.55; C24 -2.46 -1.99 2.68; H25 -3.20 -2.45 3.34; H26 -1.47 -2.44 2.89; H27 -2.72 -2.25 1.64; Si28 -1.31 2.48 1.48; I29 -3.71 3.97 2.02; I30 0.09 3.43 3.36; Ni(s) 1.22 -1.07 0.12; Ni(s) -1.69 0.65 0.20; Ni(s) -0.54 2.94 -0.53; Ni(s) -3.61 4.94 -0.42; Ni(s) -4.95 2.82 0.05"}}, "notes": ["Whatever has over nine atoms other than H is in a wider cell than the rest. Each energy is taken against its own cell's clean slab."], "doubts": ["Some of these results are doubtful; see the notes after them."], "notes_on_the_results": {"doubts": ["SiI2* is 0.12 eV higher in rev-vdW-DF2 in the lowest pose found with no bond past the usual limit."]}, "run_times": ["a search for a fragment's poses with the learned potential PET-MAD (138 atoms): 2,466 s on 16 vCPUs (Intel Xeon).", "a search for a step's saddles with the learned potential PET-MAD (138 atoms): 2,412 s on 16 vCPUs (Intel Xeon).", "rev-vdW-DF2 search for a saddle and its ends in our DFT code, with the learned potential PET-MAD choosing the steps (138 atoms): 799 s on 16 vCPUs (AMD EPYC).", "rev-vdW-DF2 relaxation of a slab in our DFT code (108 atoms): 70 s on 16 vCPUs (AMD EPYC).", "rev-vdW-DF2 single point on a slab in our DFT code, with a search for lower electronic states, 3 runs (108 to 138 atoms): 65 to 1,377 s each on 16 vCPUs (AMD EPYC, Intel Xeon).", "r²SCAN+rVV10 single point on a slab in our DFT code, with a search for lower electronic states, 2 runs (108 to 138 atoms): 272 to 323 s each on 16 vCPUs (AMD EPYC).", "optB88-vdW single point on a slab in our DFT code, with a search for lower electronic states, 2 runs (108 to 138 atoms): 76 to 130 s each on 16 vCPUs (AMD EPYC, Intel Xeon).", "RPBE single point on a slab in our DFT code, with a search for lower electronic states, 2 runs (108 to 138 atoms): 70 to 80 s each on 16 vCPUs (AMD EPYC, Intel Xeon).", "searches for saddles and their ends with a learned potential, and not DFT (138 atoms): 44 s on one shared H100.", "rev-vdW-DF2 force constants of an adsorbate by finite differences in our DFT code, 5 runs (138 atoms): 1,426 to 3,559 s each on 16 vCPUs (AMD EPYC, Intel Xeon)."]}